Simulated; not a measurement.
{"formula": "MnSe", "space_group": "P4/nmm", "property": "magnetic ordering temperature, exchange couplings and magnons", "method": {"name": "r²SCAN linear response, with a classical Monte Carlo", "program": "The DFT code and UppASD 6.0.2"}, "notes": ["The spins are turned slightly, with all the electrons free to relax, and the energy is mapped on E = −Σ J e·e over pairs of unit vectors, so a positive J favours parallel spins.", "The magnons are from linear spin-wave theory without anisotropy.", "The Curie–Weiss temperature is much rougher than an ordering temperature, and can have the wrong sign where couplings compete.", "A coupling's neighbours are the number of such pairs that an atom of its first site has, on average.", "With the same couplings, quantum spins S would have mean-field and Curie–Weiss temperatures (S + 1)/S times as large as these classical ones.", "The remaining notes are on the crystal's structure and ground state.", "Without a U, the gap in r²SCAN+rVV10 of a compound with moments on an open d shell can be several times too narrow.", "r²SCAN+rVV10 can choose the wrong magnetic order, or give one to a crystal that really has none."], "caution": "Some of these results are doubtful; see the notes after them.", "structure": {"origin_choice": 2, "cell": {"a": 4.218, "c": 5.204}, "sites": [["Mn", "2a", 0.75, 0.25, 0], ["Se", "2c", 0.25, 0.25, 0.2668]], "relaxed_in": "r²SCAN+rVV10", "starting_structure": "a calculated one from the Materials Project"}, "values": {"neel_temperature_K": 420, "mean_field_temperature_K": 1150, "curie_weiss_temperature_K": -2100, "model_keeps_the_order": true, "magnon_bandwidth_meV": 127, "fastest_magnon_speed_km_per_s": 38, "slowest_magnon_speed_km_per_s": 6.5, "mean_spins_with_what_they_induce_μB": {"Mn": 4.66}, "chief_couplings": [{"pair": "Mn–Mn", "distance_Å": 2.98, "neighbours": 4, "spins": "opposed", "J_meV": -103.7}, {"pair": "Mn–Mn", "distance_Å": 4.22, "neighbours": 4, "spins": "parallel", "J_meV": -29.2}, {"pair": "Mn–Mn", "distance_Å": 6.0, "neighbours": 8, "spins": "opposed", "J_meV": -0.27}]}, "measured": ["Measured on MnSe (α, Fm-3m): Curie-Weiss temperature -361 K (magnetic susceptibility).", "Measured on MnSe (Fm-3m): Néel temperature 130 K (roughly, in a sample partly turned to the NiAs type, by neutron diffraction).", "Measured on MnSe (Fm-3m): Néel temperature 160 K.", "Measured on MnSe (Fm-3m): Néel temperature 160 K (lower of two listed transition temperatures)."], "ground_state": {"method": "r²SCAN+rVV10", "program": "dft", "energy_above_hull_meV_per_atom": 53, "magnetic_order": "antiferromagnetic"}, "notes_on_the_results": {"notes": ["In this calculation it is an insulator.", "All of one atom's couplings add up to: Mn +298 meV. In such a sum each counts as positive where it favours this order. The model fades them out between 7 and 14 Å, and each sum is of the faded ones, though the chief couplings are given whole. In the model, parallel spins lie 420 meV per spin above this order, with the structure held.", "In the model this order is stable against every small turn, so no spiral, canting or other order lies lower.", "In one direction its order has next to no stiffness, since its layers or chains are hardly coupled or since couplings cancel, and a lone layer or chain of such spins never quite orders. So the Monte Carlo's figure is only an estimate: the temperature at which the order spreads across the finite sample that was simulated, or across one of its layers. Whether and where the real crystal orders would depend on its anisotropy and on quantum fluctuations, which are left out.", "The response is on a k-mesh of 216 points, with a smearing of 0.05 eV.", "For Cr, Mn, Fe and Ni, r²SCAN's couplings are usually too strong (judging by Alaei et al., arXiv:2504.15764). Classical spins order too low, which partly hides that in the temperature.", "The remaining notes are on the crystal's structure and ground state.", "The crystal's relaxation moved far from the starting structure.", "The crystal lies 53 meV per atom above another structure of this formula, one from the Materials Project in space group P6_3/mmc."]}, "run_times": {"this_property": ["r²SCAN single point (4 atoms, 150 k-points, spin-polarised, light settings): 5 s on 4 vCPUs (AMD EPYC).", "r²SCAN single point with exchange couplings (4 atoms, 216 k-points, spin-polarised): 2.2 min on 4 vCPUs (Intel Xeon).", "UppASD, classical Heisenberg Monte Carlo temperature scan with the model's ground state and spin waves (2 spins and 248 couplings per cell, supercells of some thousands of spins): 5.3 min on 2 vCPUs (AMD EPYC).", "Together these used 20 vCPU-minutes."]}}